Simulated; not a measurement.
{"formula": "NiIr3", "space_group": "Cmmm", "property": "Mössbauer parameters", "of": {"nucleus": "193Ir"}, "method": {"name": "r²SCAN", "program": "dft", "known_error": "These runs use the DFT code's usual PAW data, as the ground state did."}, "notes": ["The hyperfine field rests on the calculated magnetic order, leaves out its orbital and dipolar parts, which can be as large, and isn't given as a value. It has hardly been tested at this nucleus, and may be several times off.", "Spin–orbit coupling is left out, which can move the gradients at and beside Ir. In our tests it moved some heavy elements' by next to nothing, and Bi's in Bi₂Se₃ by over half.", "The gradients are those of the magnetic state, whose order, uneven filling of the orbitals or slight distortion can give a site a gradient or an asymmetry that the structure's symmetry forbids.", "The remaining notes are on the crystal's structure and ground state.", "r²SCAN can give a metal moments that are too large, or that the real one lacks, and can choose the wrong order."], "structure": {"cell": {"a": 5.33, "b": 7.597, "c": 2.683}, "sites": [["Ni", "2a", 0, 0, 0], ["Ir", "2b", 0.5, 0, 0], ["Ir", "4f", 0.25, 0.25, 0.5]], "relaxed_in": "r²SCAN", "starting_structure": "a calculated one from the Alexandria database"}, "values": {"sites": {"Ir1": {"isomer_shift_mm_per_s": 0.45, "quadrupole_splitting_mm_per_s": -0.6, "Vzz_1e21_V_per_m2": -3.9, "asymmetry": 0.03, "Vzz_axis": "along b", "contact_hyperfine_field_T": null}, "Ir2": {"isomer_shift_mm_per_s": 0.34, "quadrupole_splitting_mm_per_s": 0.47, "Vzz_1e21_V_per_m2": 3.03, "asymmetry": 0.16, "Vzz_axis": "at 76° to its shortest bond (to Ir)", "contact_hyperfine_field_T": null}}, "mean_isomer_shift_mm_per_s": 0.37}, "ground_state": {"method": "r²SCAN", "program": "dft", "energy_above_hull_meV_per_atom": 51, "magnetic_order": "ferromagnetic"}, "notes_on_the_results": {"notes": ["The parameters are for atoms at rest. Velocities are for the γ ray of 73 keV. The splitting has the sign of eQVzz, for the ground level's tabulated quadrupole moment Q of +751 mb (Stone, IAEA, INDC(NDS)-0833, 2021). A site's number counts its element's sites in the structure's order.", "At Ir1 the calculation gives a contact hyperfine field of −18.2 T, counted as positive along the crystal's net spin moment.", "At Ir2 the calculation gives a contact hyperfine field of −12.4 T, counted as positive along the crystal's net spin moment.", "By Löwdin's projections in the DFT code, Ir1's d orbitals hold 7.88 electrons, and dxy + dx²−y² − (dxz + dyz)/2 − dz² is +0.04, with z along the axis of Vzz; Ir2's d orbitals hold 7.93 electrons, and dxy + dx²−y² − (dxz + dyz)/2 − dz² is −0.13, with z along the axis of Vzz. These counts move charge from anions to cations, so they compare only between sites with like neighbours, and to about 0.03 electron. A positive imbalance makes Vzz more positive, but uneven p orbitals, which aren't counted, often outweigh it.", "The isomer shift is against Ir metal, from the density at the nucleus by a straight line that is fitted to the measured shifts of 7 sites. So few sites make the known error itself unsure, and five of them are complex ions, which we calculated in salts of our own choice.", "The remaining notes are on the crystal's structure and ground state.", "Another structure of this formula, one from the Materials Project in space group I4/mmm, lies 32 meV per atom below the crystal."]}, "run_times": {"this_property": ["r²SCAN single point with electric field gradients (4 atoms, 18,522 k-points, spin-polarised): 2.4 min on 16 vCPUs (Intel Xeon).", "r²SCAN single point with electric field gradients on a coarser k-mesh as a check (4 atoms, 7,776 k-points, spin-polarised): 95 s on 16 vCPUs (Intel Xeon).", "r²SCAN single point (4 atoms, 3,920 k-points, spin-polarised): 30 s on 16 vCPUs (AMD EPYC).", "Together these used 72 vCPU-minutes."]}}